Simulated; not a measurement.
{"formula": "RbNa2Au3As2", "space_group": "R-3m", "property": "electric field gradients and quadrupole couplings", "method": {"name": "r²SCAN+rVV10", "program": "dft", "known_error": "These runs use's own PAW data, which differ from the ground state's."}, "notes": ["The gradients are for atoms at rest. Vzz is the tensor's principal value of largest size. A coupling is the size of eQVzz/h, for the isotope's tabulated quadrupole moment Q (Stone, IAEA, INDC(NDS)-0833, 2021).", "Spin–orbit coupling is left out, which can move the gradients at and beside Au. In our tests it moved some heavy elements' by next to nothing, and Bi's in Bi₂Se₃ by over half.", "The remaining notes are on the crystal's structure and ground state.", "The ground state's two gaps alone don't show whether spin–orbit coupling has inverted the bands.", "With spin–orbit coupling a gap in r²SCAN+rVV10 is usually too narrow, unless the bands are inverted, so it needn't be nearer the real one than the gap without."], "caution": "The crystal's structure or ground state is in some doubt; see the notes after the results.", "structure": {"cell": {"a": 5.815, "c": 19.708}, "sites": [["Rb", "3a", 0, 0, 0], ["Na", "6c", 0, 0, 0.417], ["Au", "9d", 0.5, 0, 0.5], ["As", "6c", 0, 0, 0.2623]], "relaxed_in": "r²SCAN+rVV10", "starting_structure": "a calculated one, made by putting other elements into a structure from the Materials Project or the Crystallography Open Database and relaxing it with the learned potential PET-OMat"}, "values": {"sites": {"Rb": {"Vzz_1e21_V_per_m2": -2.01, "asymmetry": 0.0, "isotope": "87Rb", "quadrupole_coupling_size_MHz": 6.49, "highest_NQR_line_MHz": 3.24}, "Na": {"Vzz_1e21_V_per_m2": 0.12, "asymmetry": 0.0, "isotope": "23Na", "quadrupole_coupling_size_MHz": 0.303, "highest_NQR_line_MHz": 0.151}, "Au": {"Vzz_1e21_V_per_m2": -37.6, "asymmetry": 0.12, "Vzz_axis": "towards a neighbouring As", "isotope": "197Au", "quadrupole_coupling_size_MHz": 498, "highest_NQR_line_MHz": 249}, "As": {"Vzz_1e21_V_per_m2": 2.29, "asymmetry": 0.0, "isotope": "75As", "quadrupole_coupling_size_MHz": 17.2, "highest_NQR_line_MHz": 8.62}}}, "ground_state": {"method": "r²SCAN+rVV10", "program": "dft", "energy_above_hull_meV_per_atom": 0, "magnetic_order": "none"}, "notes_on_the_results": {"notes": ["Among the atoms of Au, Vzz lies along 3 different directions.", "By Löwdin's projections in the DFT code, Au's d orbitals hold 9.73 electrons, and dxy + dx²−y² − (dxz + dyz)/2 − dz² is +0.15, with z along the axis of Vzz. These counts move charge from anions to cations, so they compare only between sites with like neighbours, and to about 0.03 electron. A positive imbalance makes Vzz more positive, but uneven p orbitals, which aren't counted, often outweigh it.", "The gradient at Au is less sure than the known error says. Those of linear gold(I) were 11 to 38% too small, and those of square-planar gold(III) up to 1.9 mm/s off, most of all where the measured one is near zero.", "The remaining notes are on the crystal's structure and ground state.", "In r²SCAN+rVV10, a gap as narrow as this crystal's is often half the real one, or less."]}, "run_times": {"this_property": ["r²SCAN+rVV10 single point with electric field gradients (8 atoms, 200 k-points): 22 s on 4 vCPUs (Intel Xeon).", "r²SCAN+rVV10 single point (8 atoms, 200 k-points): 32 s on 4 vCPUs (Intel Xeon).", "Together these used 3.6 vCPU-minutes."]}}